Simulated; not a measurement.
{"formula": "HfTi2AlC", "space_group": "P4/mmm", "property": "Bader charges", "method": {"name": "r²SCAN, with Bader's analysis of the density", "program": "our DFT code", "known_error": "In our tests on over 100 crystals, our DFT code's and VASP's mean charges of an element differed by 0.01 e in the median, and by about 0.3 e at most, in perchlorates, where our DFT code's match a calculation with all the electrons."}, "notes": ["A Bader charge is not an oxidation state: in a salt it's usually smaller, and in an alloy it also counts how the atoms share the space.", "Our own script averages the atoms' charges, and gives any maximum of the density on a bond between two like atoms of a non-metal or metalloid to those atoms.", "Electrons between the atoms, as in an electride, count as an atom's unless the density has a maximum there.", "The values leave out spin–orbit coupling."], "values": {"mean_charges_e": {"Hf": 1.24, "Ti": 1.25, "Al": -1.32, "C": -2.41}, "mean_basin_volumes_Å3": {"Hf": 15.7, "Ti": 11.6, "Al": 24.8, "C": 14.1}}, "structure": {"cell": {"a": 4.185, "c": 4.434}, "sites": [["Hf", "1a", 0, 0, 0], ["Ti", "2e", 0, 0.5, 0.5], ["Al", "1c", 0.5, 0.5, 0], ["C", "1b", 0, 0, 0.5]], "relaxed_in": "r²SCAN", "starting_structure": "a calculated one from the Alexandria database"}, "ground_state": {"method": "r²SCAN", "program": "our DFT code", "energy_above_hull_meV_per_atom": 51, "magnetic_order": "none"}, "run_times": {"this_property": ["Our DFT code, r²SCAN single point with Bader charges (5 atoms, 1,134 k-points): 17 s on 4 vCPUs (AMD EPYC)."]}}